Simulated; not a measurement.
{"formula": "Ti6CuZn", "space_group": "P4/mmm", "property": "a calculation that gave no result", "of": {"calculation": "magnetocrystalline anisotropy", "settings": {"functional": "r2SCAN", "self-consistent": false}}, "method": {"name": "magnetocrystalline anisotropy, for the crystal as relaxed in r²SCAN", "program": "dft"}, "caution": "The crystal's structure or ground state is in some doubt; see the notes after the results.", "structure": {"cell": {"a": 3.989, "c": 7.976}, "sites": [["Ti", "1a", 0, 0, 0], ["Ti", "1b", 0, 0, 0.5], ["Ti", "4i", 0, 0.5, 0.247], ["Cu", "1c", 0.5, 0.5, 0], ["Zn", "1d", 0.5, 0.5, 0.5]], "relaxed_in": "r²SCAN", "starting_structure": "a calculated one from the Alexandria database"}, "ground_state": {"method": "r²SCAN", "program": "dft", "energy_above_hull_meV_per_atom": 74, "magnetic_order": "antiferromagnetic"}, "notes_on_the_results": {"notes": ["The anisotropy is not settled, since the spins' response to spin–orbit coupling could not be solved.", "The remaining notes are on the crystal's structure and ground state.", "DFT often gives a metal weak moments that the real one lacks, so this one's may not be real.", "In its magnetic order, a distortion strains the crystal by up to 0.3%, which is averaged out in the structure that is given."]}, "run_times": {"this_calculation": ["r²SCAN single point with force-theorem magnetic anisotropy, stopped by an error (16 atoms, 250 k-points, spin-polarised): 2.5 min on 16 vCPUs (Intel Xeon)."]}}